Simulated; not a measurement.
{"formula": "ErBe13", "space_group": "Fm-3c", "property": "optical response and colour of a metal", "method": {"name": "r²SCAN", "program": "our DFT code", "known_error": "In our tests on 21 metals, its reflectance near 633 nm missed the measured one by 4 percentage points in the median, but by 19 to 28 in copper, TiN and AuAl₂, and in an earlier test by 38 in VN."}, "notes": ["The spectrum is that of independent particles, without local fields or spin–orbit coupling. The free electrons' damping isn't calculated, but taken as 0.1 eV. The transitions between bands are smeared by 0.1 eV, and their lifetimes, which would smooth peaks and dips, are left out.", "A reflectance is a flat surface's at normal incidence, and the colour is that of its mirror reflection in daylight. They and ε are means over polarisations. The film is free-standing and has that mean ε, and the sunlight is AM1.5G. The sphere is far smaller than the wavelength, and a value for a range is a mean over photon energy.", "The 4f electrons of Er are held in the core, so every transition from or to them is missing.", "The lowest plasmon is taken as the first energy at which ε₁ rises through zero with an ε₂ under 2, or under 5 if that zero is sharp. The strongest peak of energy loss can lie far higher. Over 8 eV ε₁ often grazes zero, so the plasmon can be many eV wide, and another zero could have counted. Its energy hasn't been tested against measurement.", "The remaining notes are on the crystal's structure and ground state.", "Er is calculated as trivalent, with its 4f electrons held in the core, so their moment and levels are left out. Its PAW file is pslibrary's, regenerated with an added f projector that was set by agreement with VASP."], "values": {"unscreened_plasma_energy_of_free_electrons_eV": 4.25, "lowest_plasmon_eV": 17.81, "interband_onset_eV": null, "reflectance_percent": {"450 nm": 44, "550 nm": 49, "633 nm": 48, "650 nm": 48}, "permittivity_at_633_nm": {"ε1": 4.0, "ε2": 17}, "interband_ε2": {"0.5 eV": 55, "0.75 eV": 19, "1 eV": 13, "1.25 eV": 15, "1.5 eV": 14, "2 eV": 17, "3 eV": 14, "5 eV": 12}, "colour_CIELAB": {"L*": 75, "a*": -1, "b*": 4, "C*": 4}, "sunlight_absorbed_by_an_opaque_piece_percent": 46, "daylight_through_a_10_nm_film_percent": 27, "absorption_of_a_small_sphere_in_water_um2_per_um3": {"400 to 700 nm": 15, "700 to 1350 nm": 8.3}, "mean_interband_ε2_from_800_to_2500_nm": 18}, "structure": {"cell": {"a": 10.147}, "sites": [["Er", "8a", 0.25, 0.25, 0.25], ["Be", "8b", 0, 0, 0], ["Be", "96i", 0, 0.1143, 0.1767]], "relaxed_in": "r²SCAN", "starting_structure": "a calculated one from the Materials Project"}, "ground_state": {"method": "r²SCAN", "program": "our DFT code", "energy_above_hull_meV_per_atom": 0, "magnetic_order_without_4f_moments": "none"}, "notes_on_the_results": {"notes": ["The mean ε₁ first rises through zero at 1.44 eV, but with an ε₂ of 14 that is too damped to count as a plasmon. The lowest zero that is sharp, or has little loss, is the plasmon at 17.81 eV.", "Up to 8 eV, the mean ε₂ of the transitions between bands has local peaks of 17 at 2.0 eV and 15 at 4.0 eV. It is already over 1 at 0.3 eV, the lowest energy that is looked at, so no onset is given. A clear window, in which it stays under 1 just above the plasmon, is looked for only where the plasmon lies under 5 eV.", "The absorption of a small sphere of it in water has no strong, clear peak between 0.5 and 5 eV, but rises to 45 μm² per μm³ by 5 eV. The sphere's plasmon needs ε₁ near −3.5 and a small ε₂."]}, "run_times": {"this_property": ["Our DFT code, r²SCAN single point with independent-particle optics (28 atoms, 6×6×6 k-mesh, 100 empty bands): 5.8 min on 4 vCPUs (AMD EPYC)."]}}